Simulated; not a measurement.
{"formula": "Cs2Pb(TeO3)2", "space_group": "R-3m", "property": "effective masses", "method": {"name": "r²SCAN without spin–orbit coupling or phonons, as the bare bands' conductivity masses, averaged over each edge's carriers at 300 K", "program": "The DFT code and BoltzTraP2 26.3.1", "known_error": "Without spin–orbit coupling, masses in compounds of Tl, Pb, Bi, Po or At can be far off, and in our tests on two lead chalcogenides were about four times the measured ones or more."}, "notes": ["A carrier's mass is the harmonic mean over directions.", "The distance to the next band is the least at one k-point, among the states within 0.1 eV of the edge.", "Spin–orbit coupling on its heavy atoms can change the masses markedly.", "Coordinates of k are in the reciprocal axes of the conventional cell.", "The remaining notes are on the crystal's structure and ground state.", "The gap in r²SCAN is typically 20 to 30% too narrow, by our tests.", "With spin–orbit coupling a gap in r²SCAN is usually too narrow, so it needn't be nearer the real one than the gap without."], "structure": {"cell": {"a": 6.301, "c": 21.352}, "sites": [["Cs", "6c", 0, 0, 0.1926], ["Pb", "3a", 0, 0, 0], ["Te", "6c", 0, 0, 0.3741], ["O", "18h", 0.154, 0.846, 0.588]], "relaxed_in": "r²SCAN", "starting_structure": "a calculated one, made by putting other elements into a structure from the Materials Project or the Crystallography Open Database and relaxing it with the learned potential PET-OMat"}, "values": {"electron_mass_mₑ": 0.75, "electron_masses_by_direction_mₑ": {"in the ab plane": 0.72, "along c": 0.83}, "electron_density_of_states_mass_mₑ": 0.68, "effective_density_of_conduction_states_at_300_K_per_cm3": 1.4e+19, "conduction_bottom_at": "zone-boundary point k = (0, 0, 1.5)", "distance_to_the_next_conduction_band_eV": 0.36, "hole_mass_mₑ": 2.7, "hole_masses_by_direction_mₑ": {"in the ab plane": 1.9, "along c": 31}, "hole_density_of_states_mass_mₑ": 8.4, "effective_density_of_valence_states_at_300_K_per_cm3": 6.1e+20, "valence_top_at": "near k = (0.29, 0.37, 0.81)", "distance_to_the_next_valence_band_eV": 0.72}, "ground_state": {"method": "r²SCAN", "program": "dft", "energy_above_hull_meV_per_atom": 10, "magnetic_order": "none"}, "run_times": {"this_property": ["r²SCAN single point with band energies, 3 runs (11 atoms, 50 k-points): from 5 s (bands at 16 k-points) to 8 s (bands at 1 k-point) on 4 vCPUs, summing to 19 s.", "r²SCAN single point with band energies, 4 runs (11 atoms, 50 k-points): from 11 s (bands at 216 k-points) to 15 s (bands at 257 k-points) on 16 vCPUs (Intel Xeon), summing to 51 s.", "BoltzTraP2, band interpolation and Boltzmann transport (11 atoms, 4 bands, 481 irreducible k-points): 13 s on 4 vCPUs (AMD EPYC).", "Together these used 16 vCPU-minutes."]}}